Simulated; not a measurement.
{"formula": "RhSn", "space_group": "P6_3/mmc", "property": "plasma frequency and Fermi velocity", "method": {"name": "r²SCAN", "program": "The DFT code and BoltzTraP2 26.3.1", "known_error": "In our tests on 28 metals, its plasma frequencies missed the measured ones by 13% in the median and were mostly too high, most of all in the magnets Fe and FeSn, at 1.7 and 2.6 times the measured."}, "notes": ["BoltzTraP2 interpolated the bands from 231 irreducible k-points. The sums over the Fermi surface are at 300 K, without spin–orbit coupling. The plasma frequency is Drude's, unscreened. All electrons are taken to have one mean free path λ, which isn't calculated. Correlations that make electrons heavier are left out."], "caution": "The crystal's structure or ground state is in some doubt; see the notes after the results.", "structure": {"cell": {"a": 3.915, "c": 5.738}, "sites": [["Rh", "2a", 0, 0, 0], ["Sn", "2c", "1/3", "2/3", 0.25]], "relaxed_in": "r²SCAN", "starting_structure": "a calculated one from the Alexandria database"}, "values": {"plasma_frequency_eV": 6.13, "rms_fermi_velocity_1e5_m_per_s": 8.8, "resistivity_times_mean_free_path_1e-16_ohm_m2": 11.9, "lowest_plasma_frequency_eV": 4.21, "highest_plasma_frequency_eV": 6.9, "resistivity_times_mean_free_path_along_best_axis_1e-16_ohm_m2": 9.52, "resistivity_times_mean_free_path_along_worst_axis_1e-16_ohm_m2": 23.6}, "ground_state": {"method": "r²SCAN", "program": "dft", "energy_above_hull_meV_per_atom": 11, "magnetic_order": "none"}, "notes_on_the_results": {"notes": ["The plasma frequency is 6.90 eV in the ab plane and 4.21 along c, with a root mean square of 6.13. On their own k-mesh, these sums have 0.35 states per eV and atom at the Fermi level.", "The resistivity times λ is 9.52 × 10⁻¹⁶ Ω m² in the ab plane and 23.6 along c, with a harmonic mean of 11.9.", "The remaining notes are on the crystal's structure and ground state.", "The crystal lies 11 meV per atom above another structure of this formula, one built by analogy with a form of RhGe, in space group Pnma."]}, "run_times": {"this_property": ["r²SCAN single point with band energies, 3 runs (4 atoms, 700 k-points): from 10 s (bands at 95 k-points) to 13 s (bands at 231 k-points) on 4 vCPUs (Intel Xeon), summing to 35 s.", "BoltzTraP2, band interpolation and Boltzmann transport, 2 runs (4 atoms, 4 bands): 9 s (95 irreducible k-points) and 11 s (231 irreducible k-points) on 4 vCPUs (Intel Xeon).", "Together these used 3.7 vCPU-minutes."]}}